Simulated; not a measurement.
{"formula": "CdPdBr5", "space_group": "C2/c", "property": "plasma frequency and Fermi velocity", "method": {"name": "r²SCAN+rVV10", "program": "The DFT code and BoltzTraP2 26.3.1", "known_error": "In our tests on 28 metals, its plasma frequencies missed the measured ones by 13% in the median and were mostly too high, most of all in the magnets Fe and FeSn, at 1.7 and 2.6 times the measured."}, "caution": "Some of these results are doubtful; see the notes after them.", "structure": {"cell": {"a": 9.822, "b": 8.593, "c": 9.991, "beta": 112.34}, "sites": [["Cd", "4e", 0, 0.0661, 0.25], ["Pd", "4c", 0.25, 0.25, 0], ["Br", "4e", 0, 0.7458, 0.25], ["Br", "8f", 0.0976, 0.3151, 0.1383], ["Br", "8f", 0.2076, 0.0304, 0.5172]], "relaxed_in": "r²SCAN+rVV10", "starting_structure": "a calculated one from the Alexandria database"}, "values": {"plasma_frequency_eV": null, "rms_fermi_velocity_1e5_m_per_s": null, "resistivity_times_mean_free_path_1e-16_ohm_m2": null}, "ground_state": {"method": "r²SCAN+rVV10", "program": "dft", "energy_above_hull_meV_per_atom": 47, "magnetic_order": "none"}, "notes_on_the_results": {"notes": ["The sums over the Fermi surface are at 300 K, without spin–orbit coupling. The plasma frequency is Drude's, unscreened. All electrons are taken to have one mean free path λ, which isn't calculated. Correlations that make electrons heavier are left out. The figures below failed a check, so they are only a guide, and aren't given as values.", "The plasma frequency is 3.13 eV along [101], 0.36 along [10−1] and 0.21 along b, with a root mean square of 1.82. The root-mean-square velocity is 6.13 × 10⁵ m/s. On their own k-mesh, these sums have 0.094 states per eV and atom at the Fermi level.", "The resistivity times λ is 35.5 × 10⁻¹⁶ Ω m² along [101], 1500 along [10−1] and 3600 along b, with a harmonic mean of 103. A product of over 999 isn't given as a value, since it is only rough, and the k-mesh's noise can make it far too low.", "These figures aren't settled: between the two densest k-meshes that were used, the lowest, the middle and the highest plasma frequency differ by 0.06, 0.13 and 0.29 eV, and their root mean square by 8%.", "These figures fail our check of the slopes at some points, where the interpolated ones are about 20% too shallow.", "The remaining notes are on the crystal's structure and ground state.", "The ground state's bands, in r²SCAN+rVV10, touch or overlap only slightly, and that functional can close a real gap."]}, "run_times": {"this_property": ["r²SCAN+rVV10 single point with band energies, 21 runs (14 atoms, 128 k-points): from 16 s (bands at 57 k-points) to 92 s (bands at 1,058 k-points) on 16 vCPUs, summing to 20 min.", "BoltzTraP2, band interpolation and Boltzmann transport, 4 runs (14 atoms, 2 bands): from 3 s (57 irreducible k-points) to 7 s (1,098 irreducible k-points) on 4 vCPUs (AMD EPYC), summing to 17 s.", "BoltzTraP2, band interpolation and Boltzmann transport, 2 runs (14 atoms, 2 bands): 23 s (3,186 irreducible k-points) and 5.3 min (9,522 irreducible k-points) on 32 vCPUs (AMD EPYC).", "Together these used 8.3 vCPU-hours."]}}